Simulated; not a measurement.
{"material": "amorphous La₅₁Al₃₄Zr₁₅ oxide", "nominal_atomic_percent": {"Al": 13.2, "La": 19.81, "O": 61.17, "Zr": 5.83}, "how_its_cells_were_made": "The learned potential PET-MAD-S 1.6 cooled 6 melts of about 101 atoms (starting temperature 3500 to 4100 K) at 76 to 89 K/ps, with its pressure corrected to DFT's, to 45% of their starting temperature, and then to 300 K in a few ps. VASP, in r²SCAN+rVV10 without spin, then relaxed each glass's atoms and volume at 0 K. Springs kept the hot anions from pairing. So fast a quench leaves more disorder than a real glass has, and the composition may really crystallise or unmix.", "cell": "Number 3 of 6. One cell's values scatter about the glass's.", "atoms_in_the_cell": {"Al": 14, "La": 20, "O": 63, "Zr": 6}, "structure": {"method": "A learned potential's quench, last relaxed in r²SCAN+rVV10 by our DFT code.", "cubic_cell_side_angstrom": 11.437, "positions_angstrom": {"Al": [[7.83, 2.21, 0.93], [1.36, 7.67, 7.09], [8.56, 6.32, 3.27], [9.9, 0.69, 2.82], [5.01, 9.18, 0.83], [3.42, 6.22, 9.03], [5.77, 6.85, 1.53], [1.27, 7.03, 4.21], [5.67, 4.32, 0.87], [5.12, 0.29, 8.01], [7.21, 1.37, 3.72], [8.63, 5.38, 8.42], [5.77, 5.6, 7.66], [6.87, 2.69, 6.36]], "La": [[8.0, 10.59, 0.32], [10.3, 2.46, 8.6], [4.12, 8.8, 6.44], [1.91, 6.59, 1.0], [2.39, 3.18, 10.36], [2.81, 9.55, 9.95], [1.33, 0.19, 7.25], [10.67, 9.24, 3.25], [9.73, 3.6, 5.12], [7.01, 9.21, 3.59], [8.54, 11.07, 6.43], [6.65, 8.54, 9.03], [6.27, 2.87, 9.52], [10.96, 3.79, 1.45], [4.31, 1.21, 5.0], [4.56, 0.79, 0.62], [10.5, 9.36, 9.24], [5.61, 5.22, 4.59], [8.57, 6.55, 0.12], [1.95, 3.81, 6.78]], "O": [[0.14, 0.24, 1.99], [11.15, 7.53, 7.6], [3.15, 9.74, 0.84], [1.72, 5.59, 3.37], [6.54, 4.34, 6.75], [5.44, 9.88, 10.74], [6.85, 6.15, 2.7], [8.03, 6.79, 4.86], [11.28, 2.99, 6.54], [1.53, 8.25, 2.91], [9.33, 5.48, 6.82], [3.64, 3.86, 4.89], [4.79, 3.14, 11.35], [2.66, 10.8, 4.07], [3.8, 11.2, 6.96], [1.89, 4.12, 1.13], [6.63, 8.39, 1.23], [10.35, 11.41, 7.82], [9.19, 7.62, 2.25], [4.21, 7.63, 1.59], [6.65, 11.39, 4.63], [8.46, 8.65, 10.51], [1.02, 10.94, 9.67], [7.39, 3.86, 0.71], [11.02, 0.07, 4.37], [9.47, 1.82, 1.45], [11.05, 7.32, 4.76], [8.5, 3.79, 9.15], [0.67, 2.89, 3.36], [1.95, 9.24, 7.58], [0.48, 4.28, 8.96], [5.93, 5.91, 0.09], [9.67, 6.33, 9.5], [6.28, 10.41, 7.71], [8.87, 10.66, 2.5], [2.36, 1.1, 0.09], [7.41, 1.32, 10.89], [4.73, 8.59, 4.22], [5.69, 1.74, 7.19], [3.21, 1.79, 2.88], [11.42, 2.33, 10.82], [6.46, 2.72, 4.63], [5.17, 10.33, 2.21], [8.68, 8.78, 7.57], [4.43, 4.85, 8.55], [2.51, 5.7, 10.42], [7.06, 6.18, 8.68], [4.22, 7.79, 8.92], [8.47, 2.14, 6.74], [11.16, 5.81, 0.18], [10.14, 10.82, 11.05], [2.07, 2.13, 8.25], [0.99, 8.01, 10.3], [6.7, 1.42, 2.06], [9.48, 4.85, 3.06], [5.27, 6.72, 6.43], [4.62, 4.63, 2.3], [2.22, 7.5, 5.57], [4.78, 0.94, 9.59], [9.08, 9.27, 4.97], [2.05, 1.59, 5.48], [2.0, 6.28, 7.96], [8.91, 1.61, 4.0]], "Zr": [[1.29, 0.97, 3.69], [9.48, 7.49, 6.18], [0.28, 6.14, 9.54], [0.4, 0.5, 11.38], [2.77, 3.8, 2.96], [3.35, 9.35, 2.94]]}}, "density": {"method": "The volume that VASP's r²SCAN+rVV10 gave after the learned potential's quench.", "known_error": "It was 4% from the measured density (root mean square) in 45 oxide glasses and dense films.", "g_per_cm3": 5.23}, "thermal_conductivity": {"method": "Calculated by the harmonic theory of Allen and Feldman, in r²SCAN+rVV10 without spin, by our plane-wave PAW DFT code. That relaxed the cell's atoms again at its volume, to 0.003 eV/Å, and found its force constants by perturbation theory, at 500 eV and Γ. They were interpolated to 4×4×4 wavevectors, with the long-ranged forces of the Born charges. A mode's diffusivity sums its couplings to the others by the heat flux, and we gave that sum's delta function a Gaussian's standard deviation of 1 meV, which is four spacings of the lower half of the modes. The modes have Bose–Einstein statistics, and the structure is frozen at every temperature. Anharmonicity, the long free paths of sound waves, any electrons' heat and a film's interfaces are left out.", "known_error": "It usually reads low, and it failed its check on films. For about 55 bulk oxide glasses at room temperature, it gave a median 0.8 of the measured value, and 0.65 to 1.1 for eight in ten. About a quarter of those were measured as diffusivities, which we multiplied by our own heat capacities. For 19 oxide and nitride films the median was 0.8 too, but that range was 0.5 to 1.6, and it predicted the changes between one laboratory's films no better than assuming none. In–Zn and In–Ga–Zn oxides read 0.45 to 0.75, and no oxide of Hf or Zr could be checked. Other temperatures are nearly unchecked, and the cold values can be much lower still, as Si₃N₄'s was at 100 K.", "at_300_k_w_per_m_k": 0.792, "along_x_y_and_z_at_300_k_w_per_m_k": [0.826, 0.757, 0.793], "by_temperature_w_per_m_k": {"100 K": 0.417, "150 K": 0.566, "200 K": 0.67, "250 K": 0.742, "300 K": 0.792, "400 K": 0.853, "500 K": 0.887, "600 K": 0.907}}, "dielectric_response": {"method": "Perturbation theory in r²SCAN+rVV10 by our DFT code, on a shifted 2×2×2 mesh, with the ions' part from the harmonic modes at Γ. One soft mode can dominate that part in a cell.", "known_error": "These weren't themselves checked against measurements. In 356 oxide cells both constants were a median 2% above those of a method in VASP, whose static constant erred by about 25% against measured oxides. That one was 1.6 to 1.8 times too high for five of nine films with much La or Zr, and only 0.4 to 0.6 of the four highest measured constants, those of Nb₂O₅, SrTa₂O₆, LaLuO₃ and a bismuth borate.", "electronic_dielectric_constant": 3.83, "static_dielectric_constant": 23.6, "mean_born_charges_e": {"Al": 2.66, "La": 4.08, "O": -2.34, "Zr": 4.81}}, "run_times": ["r²SCAN+rVV10 relaxation, perturbation theory with a field and Allen–Feldman sums in our DFT code (103 atoms): 642 s on 16 vCPUs (AMD EPYC)."]}